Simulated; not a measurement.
{"formula": "TaRu", "space_group": "Pm-3m", "property": "optical response and colour of a metal", "method": {"name": "r²SCAN", "program": "dft", "known_error": "In our tests on 21 metals, its reflectance near 633 nm missed the measured one by 4 percentage points in the median, but by 19 to 28 in copper, TiN and AuAl₂, and in an earlier test by 38 in VN."}, "notes": ["The spectrum is that of independent particles, without local fields or spin–orbit coupling. The free electrons' damping isn't calculated, but taken as 0.1 eV. The transitions between bands are smeared by 0.1 eV, and their lifetimes, which would smooth peaks and dips, are left out.", "A reflectance is a flat surface's at normal incidence, and the colour is that of its mirror reflection in daylight. They and ε are means over polarisations. The film is free-standing and has that mean ε, and the sunlight is AM1.5G. The sphere is far smaller than the wavelength, and a value for a range is a mean over photon energy. The dip is the lowest clear local minimum from 390 to 750 nm, and its place is only rough.", "These are the figures of the magnetic order that is given, and can change much with that order. The plasma energy and colour can be far off if the moments are false.", "The lowest plasmon is taken as the first energy at which ε₁ rises through zero with an ε₂ under 2, or under 5 if that zero is sharp. The strongest peak of energy loss can lie far higher. Over 8 eV ε₁ often grazes zero, so the plasmon can be many eV wide, and another zero could have counted. Its energy hasn't been tested against measurement.", "The remaining notes are on the crystal's structure and ground state.", "A real form can lie above another if it is made at high pressure or temperature. DFT can also misrank two forms, as r²SCAN puts rutile above anatase, and hcp Co above bcc.", "The magnetic orders were compared without spin–orbit coupling, which is strong on Ru, and can change which is lowest.", "r²SCAN can give a metal moments that are too large, or that the real one lacks, and can choose the wrong order."], "caution": "The crystal's structure or ground state is in some doubt; see the notes after the results.", "values": {"unscreened_plasma_energy_of_free_electrons_eV": 6.4, "lowest_plasmon_eV": 16.33, "interband_onset_eV": null, "reflectance_percent": {"450 nm": 54, "550 nm": 46, "633 nm": 41, "650 nm": 41}, "permittivity_at_633_nm": {"ε1": 8.8, "ε2": 13}, "dip_in_reflectance": {"wavelength_nm": 650, "reflectance_percent": 41}, "interband_ε2": {"0.5 eV": 60, "0.75 eV": 32, "1 eV": 17, "1.25 eV": 17, "1.5 eV": 13, "2 eV": 13, "3 eV": 30, "5 eV": 14}, "colour_CIELAB": {"L*": 73, "a*": -1, "b*": -8, "C*": 8}, "sunlight_absorbed_by_an_opaque_piece_percent": 42, "daylight_through_a_10_nm_film_percent": 25, "absorption_of_a_small_sphere_in_water_um2_per_um3": {"400 to 700 nm": 8.1, "700 to 1350 nm": 7.5}, "mean_interband_ε2_from_800_to_2500_nm": 25}, "structure": {"cell": {"a": 3.16}, "sites": [["Ta", "1a", 0, 0, 0], ["Ru", "1b", 0.5, 0.5, 0.5]], "relaxed_in": "r²SCAN", "starting_structure": "a calculated one from the Materials Project"}, "ground_state": {"method": "r²SCAN", "program": "dft", "energy_above_hull_meV_per_atom": 98, "magnetic_order": "ferromagnetic"}, "notes_on_the_results": {"notes": ["The mean ε₁ first rises through zero at 1.62 eV, but with an ε₂ of 13 that is too damped to count as a plasmon. The lowest zero that is sharp, or has little loss, is the plasmon at 16.33 eV.", "Up to 8 eV, the mean ε₂ of the transitions between bands has a local peak of 31 at 3.0 eV. It is already over 1 at 0.3 eV, the lowest energy that is looked at, so no onset is given. A clear window, in which it stays under 1 just above the plasmon, is looked for only where the plasmon lies under 5 eV.", "Between 0.5 and 5 eV, a small sphere of it in water absorbs with its most prominent peak at 1.61 eV, where its cross-section for each volume is 12 μm² per μm³ and ε is −0.34 + 13i. By 5 eV that cross-section has risen further, to 37. The sphere's plasmon needs ε₁ near −3.5 and a small ε₂.", "The remaining notes are on the crystal's structure and ground state.", "The crystal lies 98 meV per atom above another structure of this formula, one from our own calculations in space group P2/m."]}, "run_times": {"this_property": ["r²SCAN single point with independent-particle optics (2 atoms, 6,912 k-points, 21 empty bands, spin-polarised): 38 s on 4 vCPUs (AMD EPYC)."]}}